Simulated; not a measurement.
{"series": "RuCl(CO)* → Ru(CO)* + Cl*, on the clean faces of conductors", "what_changes": "the face", "about": "These values are gathered from the members' own records, and the series may have further members that aren't given here. A pair of members is compared in the methods that have both. The methods disagree on it if two put it in opposite orders, each by more than any stated margin, and it's otherwise too close to tell if one is within that margin. Signs are counted likewise. A percentage is null where the mean size is within the margin. Agreement between methods doesn't show that they're right.", "quantities": [{"quantity": "the reaction's energy, in eV", "methods_and_checks": ["Plane-wave PAW DFT. rev-vdW-DF2 made the structures and vibrations, from starts that learned potentials proposed, and r²SCAN+rVV10, optB88-vdW and RPBE are single points on those structures. optB88-vdW is close kin to rev-vdW-DF2, so their agreement shows little, and RPBE has no dispersion, so it binds large fragments too weakly. A star marks what is adsorbed. Each fragment is alone in its cell on a clean face, where a film that grows is crowded and rough. Energies are electronic, with no zero-point energy unless they say so. Against 9 binding energies of H, O and small molecules on Ru, Rh and Ir, derived from measurements, the mean absolute error was 0.33 eV (29% of the mean size) in rev-vdW-DF2, 0.49 (43%) in r²SCAN+rVV10, 0.33 (29%) in optB88-vdW and 0.29 (25%) in RPBE. In rev-vdW-DF2, all of them were too strong. RPBE's error is mostly that of NH₃ and two alkanes, which it binds too weakly or not at all. In rev-vdW-DF2, 7 differences between them of over 0.2 eV (0.61 on average) were 25% off, and 100% had the right sign. So rev-vdW-DF2 missed our pass mark (0.2 eV and 25%, with differences under 50% off and 85% right in sign). Trends between faces are barely tested. No measured case had a halogen, a precursor or a large ligand, or was on Mo or a compound. In all 26 whole reactions that were checked against tabulated enthalpies (of metal halides, carbonyls and RuO₄), all four methods put the way from the gaseous precursor to the film too far uphill, by a mean 1.6 to 1.9 eV a molecule (47% to 57% of the mean size). Their spread doesn't show this error, and how it's shared among the steps is unknown."], "members": [{"member": "CsCl-type RuSi(110)", "rev-vdW-DF2": 0.81, "r²SCAN+rVV10": 0.9, "optB88-vdW": 0.82, "RPBE": 0.76}, {"member": "Ru(0001)", "rev-vdW-DF2": 0.12, "r²SCAN+rVV10": 0.11, "optB88-vdW": 0.18, "RPBE": 0.2}, {"member": "RuAl(100)", "rev-vdW-DF2": -0.13, "r²SCAN+rVV10": 0.09, "optB88-vdW": -0.19, "RPBE": -0.3}, {"member": "RuAl(110)", "rev-vdW-DF2": 0.46, "r²SCAN+rVV10": 0.47, "optB88-vdW": 0.48, "RPBE": 0.52}], "agreement": {"margin": 0.05, "all methods but RPBE": {"on_each_member's_sign": {"agree": 3, "disagree": 1}, "on_each_pair's_order": {"agree": 5, "disagree": 0, "too_close_to_tell": 1}}, "all methods": {"on_each_member's_sign": {"agree": 3, "disagree": 1}, "on_each_pair's_order": {"agree": 5, "disagree": 0, "too_close_to_tell": 1}}, "r²SCAN+rVV10 against rev-vdW-DF2": {"on_each_member's_sign": {"agree": 3, "disagree": 1}, "on_each_pair's_order": {"agree": 5, "disagree": 0, "too_close_to_tell": 1}, "mean_difference": 0.0775, "mean_absolute_difference_as_percent_of_the_mean_size": 21.7, "mean_absolute_difference_in_changes_between_members_as_percent_of_their_mean_size": 24.4}, "optB88-vdW against rev-vdW-DF2": {"on_each_member's_sign": {"agree": 4, "disagree": 0}, "on_each_pair's_order": {"agree": 6, "disagree": 0}, "mean_difference": 0.0075, "mean_absolute_difference_as_percent_of_the_mean_size": 9.9, "mean_absolute_difference_in_changes_between_members_as_percent_of_their_mean_size": 11.7}, "RPBE against rev-vdW-DF2": {"on_each_member's_sign": {"agree": 4, "disagree": 0}, "on_each_pair's_order": {"agree": 6, "disagree": 0}, "mean_difference": -0.02, "mean_absolute_difference_as_percent_of_the_mean_size": 23.7, "mean_absolute_difference_in_changes_between_members_as_percent_of_their_mean_size": 27.2}}}, {"quantity": "the barrier, as the rise from the reactants to the highest of them, the top and the products, in eV", "methods_and_checks": ["Plane-wave PAW DFT. rev-vdW-DF2 made the structures and vibrations, from starts that learned potentials proposed, and r²SCAN+rVV10, optB88-vdW and RPBE are single points on those structures. optB88-vdW is close kin to rev-vdW-DF2, so their agreement shows little, and RPBE has no dispersion, so it binds large fragments too weakly. A star marks what is adsorbed. Each fragment is alone in its cell on a clean face, where a film that grows is crowded and rough. Energies are electronic, with no zero-point energy unless they say so. Against 15 barriers of small molecules on Ru, Rh, Ir and NiAl, derived from measurements (three are those of functionals that match molecular beams, one of them RPBE), the mean absolute error was 0.41 eV (46% of the mean size) in rev-vdW-DF2, 0.50 (55%) in r²SCAN+rVV10, 0.35 (39%) in optB88-vdW and 0.16 (18%) in RPBE. On average rev-vdW-DF2 put the 7 from the gas 0.56 eV (77%) too low, the 5 splittings on the surface 0.29 eV (31%) too low and the 3 recombinations 0.28 eV (22%) too high. In rev-vdW-DF2, 29 differences between them of over 0.2 eV (0.87 on average) were 58% off, and 86% had the right sign. So rev-vdW-DF2 missed our pass mark (0.2 eV and 25%, with differences under 50% off and 85% right in sign). RPBE met it. Trends between faces are barely tested. No measured case had a halogen, a precursor or a large ligand, or was on Mo or a silicide. In all 26 whole reactions that were checked against tabulated enthalpies (of metal halides, carbonyls and RuO₄), all four methods put the way from the gaseous precursor to the film too far uphill, by a mean 1.6 to 1.9 eV a molecule (47% to 57% of the mean size). Their spread doesn't show this error, and how it's shared among the steps is unknown."], "members": [{"member": "CsCl-type RuSi(110)", "rev-vdW-DF2": 0.89, "r²SCAN+rVV10": 0.99, "optB88-vdW": 0.86, "RPBE": 0.83}, {"member": "Ru(0001)", "rev-vdW-DF2": 0.35, "r²SCAN+rVV10": 0.36, "optB88-vdW": 0.38, "RPBE": 0.41}, {"member": "RuAl(100)", "rev-vdW-DF2": 0.35, "r²SCAN+rVV10": 0.51, "optB88-vdW": 0.32, "RPBE": 0.27}, {"member": "RuAl(110)", "rev-vdW-DF2": 0.53, "r²SCAN+rVV10": 0.62, "optB88-vdW": 0.48, "RPBE": 0.52}], "agreement": {"margin": 0.05, "all methods but RPBE": {"on_each_member's_sign": {"agree": 4, "disagree": 0}, "on_each_pair's_order": {"agree": 5, "disagree": 1}}, "all methods": {"on_each_member's_sign": {"agree": 4, "disagree": 0}, "on_each_pair's_order": {"agree": 5, "disagree": 1}}, "r²SCAN+rVV10 against rev-vdW-DF2": {"on_each_member's_sign": {"agree": 4, "disagree": 0}, "on_each_pair's_order": {"agree": 5, "disagree": 0, "too_close_to_tell": 1}, "mean_difference": 0.09, "mean_absolute_difference_as_percent_of_the_mean_size": 17.0, "mean_absolute_difference_in_changes_between_members_as_percent_of_their_mean_size": 25.6}, "optB88-vdW against rev-vdW-DF2": {"on_each_member's_sign": {"agree": 4, "disagree": 0}, "on_each_pair's_order": {"agree": 5, "disagree": 0, "too_close_to_tell": 1}, "mean_difference": -0.02, "mean_absolute_difference_as_percent_of_the_mean_size": 6.6, "mean_absolute_difference_in_changes_between_members_as_percent_of_their_mean_size": 13.3}, "RPBE against rev-vdW-DF2": {"on_each_member's_sign": {"agree": 4, "disagree": 0}, "on_each_pair's_order": {"agree": 5, "disagree": 0, "too_close_to_tell": 1}, "mean_difference": -0.0225, "mean_absolute_difference_as_percent_of_the_mean_size": 9.9, "mean_absolute_difference_in_changes_between_members_as_percent_of_their_mean_size": 26.1}}}]}